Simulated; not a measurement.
{"formula": "Ag2SeO4", "space_group": "Fddd", "property": "band gap under pressure", "method": {"name": "r²SCAN, from cells of slightly less and more volume with the shape and atoms relaxed, at 0 K", "program": "dft", "known_error": "In our tests of r²SCAN on nine mostly stiff crystals without moments, the gap's dE/d ln V was on average 1.0 eV from the measured one and its dE/dP 7 meV per GPa, though a soft crystal's error per GPa can be many times that."}, "notes": ["The remaining notes are on the crystal's structure and ground state.", "r²SCAN puts Cu's and Ag's filled d levels too high, so such a compound's gap is typically 0.8 to 1.5 eV too narrow, and can close."], "caution": "The crystal's structure or ground state is in some doubt; see the notes after the results.", "structure": {"origin_choice": 2, "cell": {"a": 5.818, "b": 11.063, "c": 12.824}, "sites": [["Ag", "16f", 0.125, 0.427, 0.125], ["Se", "8a", 0.125, 0.125, 0.125], ["O", "32h", 0.0347, 0.2856, 0.4492]], "relaxed_in": "r²SCAN", "starting_structure": "a measured one from the Crystallography Open Database"}, "values": {"gap_slope_with_pressure_meV_per_GPa": -25.1, "gap_slope_with_log_volume_eV": 1.48, "least_direct_gap_slope_with_log_volume_eV": 1.93, "hydrostatic_bulk_modulus_GPa": 59.1}, "ground_state": {"method": "r²SCAN", "program": "dft", "energy_above_hull_meV_per_atom": 0, "band_gap_eV": 0.91, "magnetic_order": "none"}, "notes_on_the_results": {"notes": ["With 2% less and more volume (steps of 0.02 in ln V), and the shape and atoms relaxed, the pressure changes by +1.27 and −1.10 GPa, which is a bulk modulus of 59.1 GPa. Each 1% of volume changes a by 0.35%, b by 0.71% and c by −0.06%.", "The r²SCAN gap changes by −29 meV when squeezed and by +30 meV when stretched, so dE/d ln V is 1.48 eV and dE/dP is −25.1 meV per GPa.", "The least direct gap changes by −40 meV when squeezed and by +38 meV when stretched, so its dE/d ln V is 1.93 eV and its dE/dP is −32.6 meV per GPa.", "The remaining notes are on the crystal's structure and ground state.", "Its cell's b ends 6% longer than in the measured structure from which it began, which is beyond the usual error."]}, "run_times": {"this_property": ["r²SCAN relaxation in a fixed cell, 8 runs (14 atoms, 240 k-points): from 6 s (1 step) to 22 s (4 steps) on 16 vCPUs, summing to 1.7 min.", "r²SCAN single point with band energies, 3 runs (14 atoms, 108 k-points): from 18 s (bands at 34 k-points) to 20 s (bands at 53 k-points) on 4 vCPUs (Intel Xeon), summing to 57 s.", "Together these used 30 vCPU-minutes."]}}